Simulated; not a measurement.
{"fragment": "CHCHCHC", "formula": "C4H3", "face": "CoSi(100)", "about": "Part of a network of reactions for the thermal atomic layer deposition of CoSi on itself. The slab was cut from the crystal at rev-vdW-DF2's lattice (a = 4.419 Å), and is 7.5 Å thick, with its lowest 50% of atoms held and Co and Si outermost. In rev-vdW-DF2 it had the lowest surface energy, by only 1 to 3%, of 29 endings of 6 low-index faces that aren't polar, each in its smallest cell, at chemical potentials midway between those of the film's equilibria with its two neighbouring solids. In rev-vdW-DF2's tests of this slab with Cl, CO and an adatom, a finer k-mesh than the energies' moved an energy of adsorption by up to 0.008 eV (0.5%), a wider cell (where the site was the same) by 0.005 eV (0.3%), and more held layers by 0.01 eV (0.7%), where the percentages are of those energies' mean size. The clean slab has no moment in rev-vdW-DF2, but r²SCAN+rVV10 has a magnetic state that is 20 meV an atom lower, which isn't used.", "method": "Plane-wave PAW DFT. rev-vdW-DF2 made the structures and vibrations, from starts that learned potentials proposed, and r²SCAN+rVV10, optB88-vdW and RPBE are single points on those structures. optB88-vdW is close kin to rev-vdW-DF2, so their agreement shows little, and RPBE has no dispersion, so it binds large fragments too weakly. A star marks what is adsorbed. Each fragment is alone in its cell on a clean face, where a film that grows is crowded and rough. Energies are electronic, with no zero-point energy unless they say so. The slab is Co48Si48, with its lowest 48 atoms held, in a cell of 1.17 nm² by 25 Å, with a dipole correction. Its k-mesh is 2×2 shifted for structures and 3×3 for energies, which are extrapolated from a Gaussian smearing of 0.2 eV. Each energy had a search for lower electronic states. rev-vdW-DF2's also tested for a magnet, and the other methods have spin only where it found one. Free molecules and solids were relaxed in rev-vdW-DF2 too, in cells and meshes of their own, and each method has one cutoff for them and the slab. Atoms count as bonded within 1.22 times the sum of their covalent radii plus 0.1 Å, and hollows of different stacking aren't told apart. Wavenumbers are with the slab held still, so by the reduced mass the stretch of a bond to one of its atoms is too low, by up to about half where that atom is much the lighter.", "search": "The learned potential PET-MAD relaxed 112 starts, which were made by docking it at random sites. It then tried 64 changes to the lowest. Another learned potential relaxed 144 more starts. DFT relaxed 5 of the proposed structures.", "known_errors": ["Against 9 binding energies of H, O and small molecules on Ru, Rh and Ir, derived from measurements, the mean absolute error was 0.33 eV (29% of the mean size) in rev-vdW-DF2, 0.49 (43%) in r²SCAN+rVV10, 0.33 (29%) in optB88-vdW and 0.29 (25%) in RPBE. In rev-vdW-DF2, all of them were too strong. RPBE's error is mostly that of NH₃ and two alkanes, which it binds too weakly or not at all. In rev-vdW-DF2, 7 differences between them of over 0.2 eV (0.61 on average) were 25% off, and 100% had the right sign. So rev-vdW-DF2 missed our pass mark (0.2 eV and 25%, with differences under 50% off and 85% right in sign). Trends between faces are barely tested. No measured case had a halogen, a precursor or a large ligand, or was on Mo or a compound.", "A random 75 early fragments were searched again, about three times as hard and from another seed. In rev-vdW-DF2 that found a state over 0.1 eV lower (3% of a mean formation energy) in 6 of them, by at most 0.8 eV. The larger ones among them had had about 50 to 65 starts on PET-MAD, where later ones have 112."], "first_starts_that_became_something_else_on_PET-MAD": {"CHCHCCH*": 4, "[C]1[CH]2[CH][CH]12*": 1, "CHCCHC* + H*": 1}, "formation_energy_eV": {"reaction": "4 CH4(g) → CHCHCHC* + 6.5 H2(g)", "rev-vdW-DF2": 4.35, "r²SCAN+rVV10": 4.73, "optB88-vdW": 4.41, "RPBE": 5.91, "range": "1.56 eV, 32% of their mean size (0.38 eV without RPBE)", "signs": "agree"}, "in_rev-vdW-DF2": {"bonded": "C to 2 Co and 2 Si; C to 1 Co (×2); C to 1 Co and 1 Si", "bonds_to_the_slab_Å": {"C1–Si(s)": [1.82, 1.94], "C1–Co(s)": [2.12, 2.16], "C2–Co(s)": [2.17], "C4–Co(s)": [2.03], "C6–Si(s)": [1.87], "C6–Co(s)": [2.05]}, "own_bonds_Å": {"C1–C2": 1.42, "C2–H3": 1.1, "C2–C4": 1.49, "C4–H5": 1.1, "C4–C6": 1.41, "C6–H7": 1.09}, "bader_charge_e": -2.36, "bader_charges_e": {"C1": -1.51, "C2": -0.07, "H3": 0.04, "C4": -0.11, "H5": 0.05, "C6": -0.81, "H7": 0.05}, "work_function_eV": {"clean": 4.79, "with_it": 4.51}, "d_band_centre_of_the_bonded_atoms_when_clean_eV": -1.15, "largest_move_of_a_slab_atom_Å": 0.42, "wavenumbers_cm-1": "256 278 342 421 427 475 509 622 746 768 837 883 946 1064 1209 1217 1333 1367 2960 2998 3048", "poses_and_their_eV_above_it_on_the_structures_mesh": [["C to 2 Co and 2 Si; C to 1 Co (×2); C to 1 Co and 1 Si", 0.0], ["C to 2 Co and 2 Si; C to 1 Co; C to 1 Co and 1 Si", 0.22], ["C to 2 Co and 2 Si; C to 1 Co; C to 1 Co and 1 Si", 0.23], ["C to 2 Co and 1 Si; C to 1 Co and 1 Si", 0.27], ["C to 2 Co and 2 Si; C to 1 Co (×2); C to 1 Co and 1 Si", 0.41]], "structure_Å": "C1 0.00 0.00 0.58; C2 -1.05 -0.51 1.38; H3 -1.62 0.21 2.00; C4 -1.17 -1.94 1.77; H5 -0.51 -2.29 2.58; C6 -2.40 -2.58 1.50; H7 -2.75 -3.45 2.06; Co(s) -1.65 -0.34 -0.70; Si(s) 0.51 -1.32 -0.74; Si(s) -0.01 1.75 0.10; Co(s) 2.05 0.33 -0.02; Co(s) -1.03 -2.92 0.01; Si(s) -3.38 -1.77 0.12"}, "run_times": ["a search for a fragment's poses with the learned potential PET-MAD (103 atoms): 758 s on 16 vCPUs (AMD EPYC).", "relaxations with a learned potential, and not DFT (103 atoms): 14 s on one shared H100.", "rev-vdW-DF2 relaxation of a slab, 6 runs (96 to 103 atoms): 26 to 157 s each on 16 vCPUs (AMD EPYC).", "rev-vdW-DF2 single point on a slab, with a search for lower electronic states, 3 runs (96 to 103 atoms): 18 to 680 s each on 16 vCPUs (AMD EPYC).", "r²SCAN+rVV10 single point on a slab, with a search for lower electronic states, 2 runs (96 to 103 atoms): 173 to 259 s each on 16 vCPUs (AMD EPYC).", "optB88-vdW single point on a slab, with a search for lower electronic states, 2 runs (96 to 103 atoms): 42 to 102 s each on 16 vCPUs (AMD EPYC).", "RPBE single point on a slab, with a search for lower electronic states, 2 runs (96 to 103 atoms): 36 to 93 s each on 16 vCPUs (AMD EPYC).", "rev-vdW-DF2 force constants of an adsorbate by finite differences in the DFT code, 2 runs (103 atoms): 439 to 1,121 s each on 16 vCPUs (AMD EPYC, Intel Xeon)."]}